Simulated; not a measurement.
{"formula": "LaAs3O9", "space_group": "C222_1", "property": "band gap under pressure", "method": {"name": "r²SCAN, from cells of slightly less and more volume with the shape and atoms relaxed, at 0 K", "program": "dft", "known_error": "In our tests of r²SCAN on nine mostly stiff crystals without moments, the gap's dE/d ln V was on average 1.0 eV from the measured one and its dE/dP 7 meV per GPa, though a soft crystal's error per GPa can be many times that."}, "notes": ["The remaining notes are on the crystal's structure and ground state.", "The gap in r²SCAN is typically 20 to 30% too narrow, by our tests."], "caution": "Some of these results are doubtful; see the notes after them.", "structure": {"cell": {"a": 9.034, "b": 11.713, "c": 7.653}, "sites": [["La", "4a", 0.1201, 0, 0], ["As", "4a", 0.7478, 0, 0], ["As", "8c", 0.0188, 0.3241, 0.4561], ["O", "4b", 0, 0.3879, 0.25], ["O", "8c", 0.0097, 0.1868, 0.0471], ["O", "8c", 0.1339, 0.3874, 0.9391], ["O", "8c", 0.1485, 0.025, 0.6742], ["O", "8c", 0.1716, 0.3733, 0.5411]], "relaxed_in": "r²SCAN", "starting_structure": "a guess, made by putting other elements into another crystal's structure, and relaxing or resizing it with learned potentials"}, "values": {"gap_slope_with_pressure_meV_per_GPa": 30.6, "gap_slope_with_log_volume_eV": -1.74, "least_direct_gap_slope_with_log_volume_eV": -1.75, "hydrostatic_bulk_modulus_GPa": 57.1}, "ground_state": {"method": "r²SCAN", "program": "dft", "energy_above_hull_meV_per_atom": 31, "band_gap_eV": 3.99, "magnetic_order": "none"}, "notes_on_the_results": {"notes": ["With 2% less and more volume (steps of 0.02 in ln V), and the shape and atoms relaxed, the pressure changes by +1.19 and −1.09 GPa, which is a bulk modulus of 57.1 GPa. Each 1% of volume changes a by 0.20%, b by 0.34% and c by 0.46%.", "The r²SCAN gap changes by +34 meV when squeezed and by −36 meV when stretched, so dE/d ln V is −1.74 eV and dE/dP is 30.6 meV per GPa.", "The gap stays direct, so the least direct gap has nearly the same slope.", "Its elastic constants didn't settle whether the structure is mechanically stable, and these results are for it with its symmetry kept.", "The remaining notes are on the crystal's structure and ground state.", "Learned potentials relaxed some other structures of this formula and put them higher, and DFT didn't calculate them, so one may still be lower."]}, "run_times": {"this_property": ["r²SCAN relaxation in a fixed cell, 8 runs (26 atoms, 96 k-points): from 25 s (2 steps) to 54 s (7 steps) on 16 vCPUs (AMD EPYC), summing to 5.1 min.", "r²SCAN single point with band energies, 3 runs (26 atoms, 3×3×3 k-mesh, bands at 25 k-points): 14 to 16 s each on 16 vCPUs (AMD EPYC), summing to 45 s.", "Together these used 94 vCPU-minutes."]}}